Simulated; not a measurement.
{"formula": "SiO2", "space_group": "P4_12_12", "property": "thermal expansion", "method": {"name": "the quasi-harmonic approximation to first order (Grüneisen's relation), by finite displacements in r²SCAN", "program": "The DFT code for the forces and stresses, with our own scripts for the phonons and their sums", "known_error": "In our test of r²SCAN on 31 insulators without moments, mostly simple and all bonded in three dimensions, the mean coefficient near 300 K was typically 9% from the measured one, and nine in ten were within 20%, while the seven whose axes were compared, all uniaxial, were typically 1 × 10⁻⁶/K off along an axis and 4 at worst, which a crystal that expands more may exceed."}, "notes": ["The phonons are frozen waves at 6 special wavevectors, in supercells of up to 48 atoms, with the crystal pulled and pushed by up to 0.8%.", "The modes and the stiffness are kept as at 0 K, so above 300 K a real crystal's coefficient usually rises further than these do.", "The full quasi-harmonic approximation, which lets the crystal soften as it swells and here, as a simplification, takes each frequency as a straight line in the strain, tends to overshoot in insulators.", "The listed modes are at the volume of 0 K, and their Grüneisen parameters are for pressure from all sides. A single mode's is less sure than a group's, above all at a low frequency.", "Left out are defects, melting and other changes of phase, and any anharmonicity beyond the modes' shift with strain.", "A mean coefficient is over the directions, and at one temperature unless a range is named. The bulk moduli are Reuss's bound. Those at 0 and 300 K are the static lattice's at those temperatures' volumes, so they have only the softening that comes from swelling. The modes are grouped by frequency, and their Grüneisen parameters are weighted by heat capacity. Those, the thermal pressures and any compliances are at the volume of 0 K with zero-point motion, and the mean coefficient is the thermal pressure over three times the modulus there.", "Wavevectors q are in the reciprocal axes of the conventional cell.", "The remaining notes are on the crystal's structure and ground state.", "A real form can lie above another if it is made at high pressure or temperature. DFT can also misrank two forms, as r²SCAN puts rutile above anatase, and hcp Co above bcc.", "The gap in r²SCAN is typically 20 to 30% too narrow, by our tests."], "caution": "Some of these results are doubtful; see the notes after them.", "values": {"mean_linear_expansion_at_300_K_1e-6_per_K": 10.1, "expansion_by_axis_at_300_K_1e-6_per_K": {"a": 6.6, "b": 6.6, "c": 17.1}, "thermal_pressure_by_axis_at_300_K_MPa_per_K": {"a": 0.26, "b": 0.26, "c": 0.69}, "compliances_at_0_K_per_TPa": {"S11 + S12": 16.8, "S13": 3.14, "S33": 22.4}, "mean_linear_expansion_by_temperature_1e-6_per_K": {"100 K": null, "200 K": 7.3, "300 K": 10.1, "400 K": 11.6, "500 K": 12.5, "700 K": 13.3, "1000 K": null, "1300 K": null}, "mean_linear_expansion_from_300_to_1000_K_1e-6_per_K": null, "fully_quasi_harmonic_expansion_at_300_K_1e-6_per_K": 10.1, "mean_gruneisen_parameter_at_300_K": 0.26, "mean_frequency_by_third_of_the_modes_cm-1": {"lowest": 190, "middle": 476, "highest": 1027}, "gruneisen_parameter_by_third_of_the_modes": {"lowest": 0.2, "middle": 0.4, "highest": 0.2}, "part_of_mean_expansion_by_third_of_the_modes_1e-6_per_K": {"lowest": 4.0, "middle": 5.4, "highest": 0.7}, "thermal_pressure_at_300_K_MPa_per_K": 0.44, "zero_point_swelling_percent_of_volume": 1.27, "volume_at_300_K_Å3_per_atom": 14.58, "density_at_300_K_g_per_cm3": 2.28, "static_bulk_modulus_GPa": 14, "bulk_modulus_at_0_K_GPa": 15, "bulk_modulus_at_300_K_GPa": 15, "heat_capacity_at_constant_pressure_at_300_K_J_per_K_mol_atoms": 14.8, "specific_heat_at_300_K_J_per_g_K": 0.74, "calculated_wavevectors": [{"at": "q = (0, 0, 1/4)", "percent_of_zone": 6.2, "modes_as_cm-1_and_gruneisen_parameter": [[51, 0.2], [60, 0.0], [68, 0.2], [88, 0.3], [116, 1.5], [133, 1.0], [177, 1.61], [206, 0.59], [222, 0.14], [265, 0.13], [312, 0.76], [313, -0.01], [361, 0.01], [364, 0.89], [379, 0.19], [384, 0.19], [422, 0.87], [449, 0.56], [457, 0.36], [470, 0.42], [541, 0.12], [572, 0.25], [669, 0.33], [764, 0.29], [782, 0.3], [783, 0.24], [798, 0.41], [805, 0.4], [1082, -0.02], [1084, -0.02], [1085, -0.01], [1085, -0.02], [1144, -0.16], [1183, -0.13], [1214, -0.1], [1232, -0.05]]}, {"at": "q = (1/4, 0, 1/4)", "percent_of_zone": 25.0, "modes_as_cm-1_and_gruneisen_parameter": [[30, 0.8], [40, 1.3], [107, 0.7], [123, 0.7], [143, -0.1], [167, 0.0], [195, 0.58], [206, 0.69], [226, 0.6], [279, -0.08], [296, 0.23], [323, 0.2], [347, 0.76], [354, 0.02], [378, 0.33], [403, 0.34], [431, 0.69], [444, 0.47], [454, 0.33], [469, 0.4], [521, 0.31], [551, 0.39], [681, 0.39], [759, 0.33], [783, 0.28], [787, 0.33], [790, 0.33], [810, 0.34], [1082, -0.02], [1084, -0.02], [1085, -0.01], [1086, 0.0], [1157, -0.14], [1184, -0.13], [1205, -0.11], [1227, -0.04]]}, {"at": "q = (1/2, 0, 1/4)", "percent_of_zone": 12.5, "modes_as_cm-1_and_gruneisen_parameter": [[51, -0.9], [51, -0.9], [102, 0.1], [102, 0.1], [162, 1.1], [162, 1.1], [244, 0.22], [244, 0.22], [257, 0.01], [257, 0.01], [327, 0.23], [327, 0.23], [335, 0.05], [335, 0.05], [396, 0.55], [396, 0.55], [431, 0.19], [431, 0.19], [458, 0.45], [458, 0.45], [513, 0.57], [513, 0.57], [722, 0.38], [722, 0.38], [784, 0.31], [784, 0.31], [807, 0.35], [807, 0.35], [1084, -0.02], [1084, -0.02], [1086, 0.0], [1086, 0.0], [1182, -0.13], [1182, -0.13], [1205, -0.08], [1205, -0.08]]}, {"at": "q = (1/4, 1/4, 1/4)", "percent_of_zone": 25.0, "modes_as_cm-1_and_gruneisen_parameter": [[65, -0.4], [81, -0.6], [92, -0.1], [117, 0.4], [183, -0.08], [184, 0.02], [206, 0.07], [231, 0.63], [253, 0.24], [266, 0.22], [288, 0.45], [326, -0.01], [349, 0.27], [354, 0.4], [377, 0.4], [400, 0.19], [425, 0.45], [436, 0.37], [438, 0.48], [456, 0.39], [543, 0.38], [567, 0.48], [660, 0.4], [720, 0.35], [794, 0.32], [797, 0.34], [806, 0.37], [820, 0.37], [1083, -0.02], [1084, -0.01], [1085, -0.01], [1086, 0.0], [1167, -0.14], [1188, -0.13], [1202, -0.11], [1223, -0.05]]}, {"at": "q = (1/2, 1/4, 1/4)", "percent_of_zone": 25.0, "modes_as_cm-1_and_gruneisen_parameter": [[44, 0.6], [44, 0.6], [133, -0.5], [133, -0.5], [178, -0.11], [178, -0.11], [249, 0.51], [249, 0.51], [279, 0.0], [279, 0.0], [313, 0.1], [313, 0.1], [354, 0.31], [354, 0.31], [392, 0.28], [392, 0.28], [405, 0.33], [405, 0.33], [436, 0.43], [436, 0.43], [559, 0.51], [559, 0.51], [677, 0.38], [677, 0.38], [803, 0.37], [803, 0.37], [818, 0.38], [818, 0.38], [1083, -0.01], [1083, -0.01], [1085, 0.0], [1085, 0.0], [1186, -0.13], [1186, -0.13], [1206, -0.1], [1206, -0.1]]}, {"at": "q = (1/2, 1/2, 1/4)", "percent_of_zone": 6.2, "modes_as_cm-1_and_gruneisen_parameter": [[86, -0.6], [86, -0.6], [96, -0.1], [96, -0.1], [224, -0.25], [224, -0.25], [230, -0.22], [230, -0.22], [333, 0.18], [333, 0.18], [333, 0.26], [333, 0.26], [362, 0.26], [362, 0.26], [362, 0.23], [362, 0.23], [394, 0.35], [394, 0.35], [403, 0.43], [403, 0.43], [614, 0.43], [614, 0.43], [621, 0.47], [621, 0.47], [816, 0.38], [816, 0.38], [821, 0.43], [821, 0.43], [1083, -0.01], [1083, -0.01], [1085, 0.0], [1085, 0.0], [1197, -0.13], [1197, -0.13], [1200, -0.11], [1200, -0.11]]}]}, "measured": ["The measured bulk modulus is 11.5 ± 0.7 GPa, by x-ray diffraction under pressure, on a single crystal (Downs and Palmer, American Mineralogist, 1994).", "Another published value of the bulk modulus is 16.4 GPa, a Voigt–Reuss–Hill average, at room temperature, from elastic constants by Brillouin scattering, on a single crystal (assessed by Pabst and Gregorová, Ceramics – Silikáty, 2013).", "The measured heat capacity is 14.98 J/(K·mol of atoms), at 298 K (assessed by Robie and Hemingway, U.S. Geological Survey Bulletin 2131, 1995).", "Measured on SiO2 (quartz, P3121): Grüneisen parameter 0.675 (298 K).", "Measured on SiO2 (quartz, P3121): Grüneisen parameter 0.667 (thermal Grüneisen parameter).", "Measured on SiO2 (α, P3121): Grüneisen parameter 0.7 (high-temperature limit, thermal expansion data).", "Measured: bulk modulus 11.5 GPa (α-cristobalite (cristobalite I)).", "Measured: density 2.26 g/cm³ (cristobalite, X-ray density, phase in fly ash sintered at 1200 C, X-ray diffraction).", "Measured: density 2.3 g/cm³ (cristobalite, tetragonal).", "Measured: heat capacity 44.94 J/(mol K) (α-cristobalite, 298.15 K).", "Measured: heat capacity 45 J/(mol K), or 15 J/(K·mol of atoms) (low cristobalite, 298 K).", "Measured: heat capacity 10.56 cal/(mol K) (cristobalite (low-temperature form), 298 K).", "Measured: linear thermal expansion coefficient 12.5 10⁻⁶/K (α-cristobalite, 293 to 373 K).", "Measured: linear thermal expansion coefficient 52.7 10⁻⁶/K (low cristobalite, along c, 301 to 491 K).", "Measured: volume 14.35 Å³/atom (diffraction).", "Measured: volume 14.36 Å³/atom (301 K, diffraction).", "Measured: volume 14.27 Å³/atom (296 K, diffraction)."], "structure": {"cell": {"a": 4.984, "c": 6.926}, "sites": [["Si", "4a", 0.1982, 0.1982, 0], ["O", "8b", 0.1081, 0.7616, 0.4309]], "relaxed_in": "r²SCAN", "starting_structure": "a measured one from the Crystallography Open Database"}, "ground_state": {"method": "r²SCAN", "program": "dft", "energy_above_hull_meV_per_atom": 7, "magnetic_order": "none"}, "notes_on_the_results": {"notes": ["As a check, a set that samples the zone more coarsely (3 special wavevectors, in supercells of up to 48 atoms) gives a mean coefficient of 9.0 × 10⁻⁶/K and a mean Grüneisen parameter of 0.23, both at 300 K. Along an axis the two sets' coefficients differ by up to 3.4 × 10⁻⁶/K. Both sets were chosen by the learned potentials PET-OMAD and PET-MAD, which give 41.1 and 10.6 × 10⁻⁶/K for the mean coefficient at 300 K, on structures that the potentials relaxed and DFT didn't.", "By 1000 K its length along an axis has changed by over 1.7%, beyond which this first-order theory isn't trusted. At face value, and if the crystal stays solid, its mean coefficients in 10⁻⁶/K are 13.8 at 1000 K, 13.9 at 1300 K and an average of 12.8 from 300 to 1000 K, none of which is counted as a result.", "At 100 K these wavevectors give a mean coefficient of 3.0 × 10⁻⁶/K, which may be far off and isn't counted as a result, since they stand poorly for the lowest modes.", "In the coarser set of wavevectors, the Grüneisen parameters of the groups of modes differ by up to 0.04, and their mean frequencies by up to 1%.", "Modes with a negative Grüneisen parameter cancel 16% of what the rest adds to the mean coefficient. In the coarser set that share is 24%.", "In DFT the crystal has no imaginary mode at the wavevectors that were calculated for these numbers, near the volume that zero-point motion gives it. It is stable throughout the zone in the learned potentials PET-OMAD, PET-MAD and PET-OMat, on structures that the potentials relaxed and DFT didn't.", "A separate calculation of its harmonic spectrum, by frozen waves, found no imaginary mode at its own wavevectors.", "The remaining notes are on the crystal's structure and ground state.", "The crystal lies 7 meV per atom above another structure of this formula, a measured one (COD 9005017) in space group P3_221."]}, "run_times": {"this_property": ["The learned potential PET-OMAD, relaxation, and quasi-harmonic phonons in supercells (12-atom unit cell): 93 s on 4 vCPUs (Intel Xeon).", "The learned potential PET-MAD, relaxation, and quasi-harmonic phonons in supercells (12-atom unit cell): 76 s on 4 vCPUs (Intel Xeon).", "The learned potential PET-OMat, relaxation, and quasi-harmonic phonons in supercells (12-atom unit cell): 1.7 min on 4 vCPUs (Intel Xeon).", "r²SCAN single point, 94 runs: from 5 s (12 atoms, 150 k-points) to 2.5 min (48 atoms, 18 k-points) on 4 vCPUs, summing to 2.2 h.", "r²SCAN single point, 220 runs (48 atoms): from 8 s (16 k-points) to 21 s (18 k-points) on 16 vCPUs, summing to 49 min.", "Together these used 22 vCPU-hours."]}}